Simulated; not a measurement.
{"formula": "Lu2Si2O7", "space_group": "C2/m", "property": "Seebeck coefficient against doping and temperature", "of": {"carriers": "holes"}, "method": {"name": "Boltzmann equation at a constant relaxation time, on r²SCAN's bands with spin–orbit coupling", "program": "The DFT code and BoltzTraP2 26.3.1", "known_error": "In our only tests with gaps over 1 eV in r²SCAN, on three oxides and TiCoSb, whose gaps reach 2.2 eV, it fell short of all 14 measured coefficients, typically by a third."}, "notes": ["r²SCAN puts lutetium's filled 4f level too high, which may make the holes too heavy. In our tests on 66 wide-gap oxides of Lu, their conductivity mass in r²SCAN was typically 1.5 times that on HSE06's bands, and in 20 it was over twice that.", "BoltzTraP2 interpolated the bands from 187 k-points that symmetry leaves distinct, and misses further points near the edges by about 1 meV.", "Each mass is that of one parabolic band with as many holes and the same conductivity or Seebeck coefficient.", "The values without an axis are for grains of all orientations side by side. In so low a symmetry the axes are the conductivity's principal ones, which are found anew at each doping and temperature.", "While one sign of carrier conducts, the coefficient depends on how the relaxation time changes with energy, and not on its length. The second set of values has scattering in proportion to the density of states, which in doped crystals missed measurements by more, nearly always falling short, and sometimes had the wrong sign.", "Doping only moves the Fermi level in the static crystal's bands, which is crude at 10²¹ per cm³. Phonon drag and polarons are left out, and whether the crystal can be so doped or so heated isn't calculated.", "The remaining notes are on the crystal's structure and ground state.", "The gap in r²SCAN is typically 20 to 30% too narrow, by our tests."], "caution": "Some of these results are doubtful; see the notes after them.", "structure": {"cell": {"a": 6.758, "b": 8.83, "c": 4.727, "beta": 102.08}, "sites": [["Lu", "4g", 0, 0.3075, 0], ["Si", "4i", 0.22, 0, 0.4114], ["O", "2c", 0, 0, 0.5], ["O", "4i", 0.3846, 0, 0.7154], ["O", "8j", 0.2362, 0.1516, 0.2197]], "relaxed_in": "r²SCAN", "starting_structure": "a measured one from the Crystallography Open Database"}, "values": {"net_doping_per_cm3": [1e+18, 1e+19, 1e+20, 1e+21], "seebeck_coefficient_microvolt_per_K": {"300 K": [720, 522, 328, 162], "600 K": [825, 626, 429, 236], "900 K": [869, 671, 473, 276]}, "seebeck_coefficient_with_scattering_by_density_of_states_microvolt_per_K": {"300 K": [624, 426, 232, 69], "600 K": [742, 543, 346, 159], "900 K": [806, 608, 410, 217]}, "seebeck_coefficient_by_axis_microvolt_per_K": {"best conducting": {"300 K": [689, 491, 299, 163], "600 K": [829, 631, 433, 242], "900 K": [872, 674, 476, 278]}, "second": {"300 K": [749, 551, 353, 148], "600 K": [802, 603, 447, 254], "900 K": [884, 686, 487, 290]}, "third": {"300 K": [738, 540, 346, 176], "600 K": [843, 644, 405, 211], "900 K": [848, 649, 451, 255]}}, "conductivity_over_relaxation_time_1e18_per_ohm_m_s": {"300 K": [0.0059, 0.059, 0.58, 5.1], "600 K": [0.0037, 0.037, 0.37, 3.4], "900 K": [0.0026, 0.026, 0.26, 2.5]}, "conductivity_over_relaxation_time_by_axis_1e18_per_ohm_m_s": {"best conducting": {"300 K": [0.0078, 0.078, 0.75, 6.1], "600 K": [0.0044, 0.044, 0.44, 4.1], "900 K": [0.0032, 0.032, 0.32, 3.0]}, "second": {"300 K": [0.0053, 0.053, 0.53, 4.8], "600 K": [0.0034, 0.033, 0.33, 3.2], "900 K": [0.0025, 0.025, 0.25, 2.5]}, "third": {"300 K": [0.0046, 0.046, 0.46, 4.3], "600 K": [0.0033, 0.033, 0.33, 2.9], "900 K": [0.0021, 0.021, 0.21, 1.9]}}, "fermi_level_below_the_valence_band_top_eV": {"300 K": [-0.15, -0.09, -0.03, 0.05], "600 K": [-0.37, -0.26, -0.14, -0.01], "900 K": [-0.63, -0.45, -0.27, -0.08]}, "conductivity_mass_in_electron_masses": {"300 K": [4.8, 4.8, 4.8, 5.5], "600 K": [7.6, 7.6, 7.7, 8.3], "900 K": [11, 11, 11, 11]}, "seebeck_mass_in_electron_masses": {"300 K": [5.8, 5.8, 5.9, 6.8], "600 K": [6.5, 6.5, 6.5, 6.5], "900 K": [6.1, 6.1, 6.1, 6.0]}, "highest_power_factor_over_relaxation_time_1e10_W_per_m_K2_s": {"300 K": 13, "600 K": 19, "900 K": 19}, "doping_at_that_power_factor_per_cm3": {"300 K": 1e+21, "600 K": 1e+21, "900 K": 1e+21}, "seebeck_coefficient_at_that_power_factor_microvolt_per_K": {"300 K": 162, "600 K": 236, "900 K": 276}, "gap_of_these_bands_eV": 5.23}, "ground_state": {"method": "r²SCAN", "program": "dft", "energy_above_hull_meV_per_atom": 0, "magnetic_order": "none"}, "notes_on_the_results": {"notes": ["The bands have a gap of 5.23 eV, against a gap of 5.31 eV without spin–orbit coupling.", "Within 0.3 eV of their top, the valence bands have maxima at Γ (one valley), at the zone-boundary point k = (0.5, 0.5, −0.5) (2 valleys, 0.06 eV lower), at the zone-boundary point k = (0, 1, 0.5) (one valley, 0.07 eV lower), at the zone-boundary point k = (0, 0, 0.5) (one valley, 0.09 eV lower) and further off at other points. Here k is in the reciprocal axes of the conventional cell. Valleys with a barrier of under 15 meV between them count as one.", "The highest power factor is sought among the dopings of 10¹⁷ to 10²¹ per cm³ that give the coefficient the carriers' own sign, and leave the Fermi level within 0.5 eV of the gap. At 300, 600 and 900 K it is still rising at one of those limits."]}, "run_times": {"this_property": ["r²SCAN+SOC single point with band energies, 3 runs (11 atoms, 75 k-points): from 15 s (bands at 40 k-points) to 23 s (bands at 89 k-points) on 16 vCPUs (AMD EPYC), summing to 60 s.", "BoltzTraP2, band interpolation and Boltzmann transport (11 atoms, 14 bands, 187 irreducible k-points): 9 s on 4 vCPUs (Intel Xeon).", "BoltzTraP2, band interpolation and search for valleys (11 atoms, 14 bands, 187 irreducible k-points): 5 s on 4 vCPUs (Intel Xeon).", "Together these used 17 vCPU-minutes."]}}